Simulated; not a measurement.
{"formula": "Y5Ta2O12", "space_group": "C2/m", "property": "plasma frequency and Fermi velocity", "method": {"name": "r²SCAN", "program": "The DFT code and BoltzTraP2 26.3.1", "known_error": "In our tests on 28 metals, its plasma frequencies missed the measured ones by 13% in the median and were mostly too high, most of all in the magnets Fe and FeSn, at 1.7 and 2.6 times the measured."}, "notes": ["BoltzTraP2 interpolated the bands from 632 irreducible k-points. The sums over the Fermi surface are at 300 K, without spin–orbit coupling. The plasma frequency is Drude's, unscreened. All electrons are taken to have one mean free path λ, which isn't calculated. Correlations that make electrons heavier are left out."], "caution": "Some of these results are doubtful; see the notes after them.", "structure": {"cell": {"a": 12.371, "b": 5.854, "c": 7.373, "beta": 107.43}, "sites": [["Y", "2a", 0, 0, 0], ["Y", "4i", 0.3014, 0, 0.1366], ["Y", "4i", 0.3082, 0, 0.6746], ["Ta", "4h", 0, 0.2424, 0.5], ["O", "4i", 0.0008, 0, 0.3068], ["O", "4i", 0.499, 0, 0.6946], ["O", "8j", 0.1542, 0.2504, 0.0741], ["O", "8j", 0.1649, 0.2656, 0.5845]], "relaxed_in": "r²SCAN", "starting_structure": "a calculated one from the Alexandria database"}, "values": {"plasma_frequency_eV": 1.7, "rms_fermi_velocity_1e5_m_per_s": 4.87, "resistivity_times_mean_free_path_1e-16_ohm_m2": 82.5, "lowest_plasma_frequency_eV": 0.03, "highest_plasma_frequency_eV": 2.88, "resistivity_times_mean_free_path_along_best_axis_1e-16_ohm_m2": 28.7, "resistivity_times_mean_free_path_along_worst_axis_1e-16_ohm_m2": null}, "ground_state": {"method": "r²SCAN", "program": "dft", "energy_above_hull_meV_per_atom": 37, "magnetic_order": "none"}, "notes_on_the_results": {"notes": ["The plasma frequency is 2.88 eV along b, 0.60 along c and 0.03 normal to the bc plane, with a root mean square of 1.70.", "The resistivity times λ is 28.7 × 10⁻¹⁶ Ω m² along b, 681 along c and over 100000 normal to the bc plane, with a harmonic mean of 82.5. A product of over 999 isn't given as a value, since it is only rough, and the k-mesh's noise can make it far too low.", "A plasma frequency under 0.2 eV may be mostly the k-mesh's noise.", "Its free electrons move almost only along one direction. Such a metal often opens a gap by a Peierls distortion, which needs a larger cell or less symmetry than the relaxation allows."]}, "run_times": {"this_property": ["r²SCAN single point with band energies, 5 runs (19 atoms, 200 k-points): from 12 s (bands at 88 k-points) to 29 s (bands at 632 k-points) on 16 vCPUs, summing to 1.8 min.", "BoltzTraP2, band interpolation and Boltzmann transport, 3 runs (19 atoms, 1 band): from 2 s (88 irreducible k-points) to 3 s (632 irreducible k-points) on 4 vCPUs (AMD EPYC), summing to 7 s.", "Together these used 29 vCPU-minutes."]}}